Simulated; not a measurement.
{"formula": "C3H2K2O5", "space_group": "P2_1/c", "property": "effective masses", "method": {"name": "r²SCAN+rVV10 without spin–orbit coupling or phonons, as the bare bands' conductivity masses, averaged over each edge's carriers at 300 K", "program": "The DFT code and BoltzTraP2 26.3.1"}, "notes": ["A carrier's mass is the harmonic mean over directions.", "The distance to the next band is the least at one k-point, among the states within 0.1 eV of the edge.", "A density-of-states mass gives the effective density of states at 300 K, and can lie under the conductivity mass where a band isn't parabolic.", "Values are capped at 50 mₑ. A heavier mass is only rough, and the interpolation's noise can make it far too light.", "Coordinates of k are in the reciprocal axes of the conventional cell.", "The remaining notes are on the crystal's structure and ground state.", "The gap in r²SCAN+rVV10 is typically 20 to 30% too narrow, by our tests."], "caution": "Some of these results are doubtful; see the notes after them.", "values": {"electron_mass_mₑ": 4.6, "electron_masses_by_direction_mₑ": {"along b": 3.0, "at 17° from [10−1]": 4.5, "at 16° from [101]": 10}, "electron_density_of_states_mass_mₑ": 4.9, "effective_density_of_conduction_states_at_300_K_per_cm3": 2.7e+20, "conduction_bottom_at": "zone-boundary point k = (0.5, 0, 0)", "distance_to_the_next_conduction_band_eV": 0.0, "hole_mass_mₑ": 31, "hole_masses_by_direction_mₑ": {"along b": 17, "at 3° from the normal to the bc plane": 31, "at 3° from c": "over 50"}, "hole_density_of_states_mass_mₑ": 21, "effective_density_of_valence_states_at_300_K_per_cm3": 2.4e+21, "valence_top_at": "zone-boundary point k = (0, 0.5, 0)", "distance_to_the_next_valence_band_eV": 0.0}, "structure": {"cell": {"a": 6.854, "b": 7.747, "c": 12.06, "beta": 109}, "sites": [["K", "4e", 0.0383, 0.0426, 0.2425], ["K", "4e", 0.2783, 0.1085, 0.5568], ["H", "4e", 0.3633, 0.5773, 0.4742], ["H", "4e", 0.4415, 0.0519, 0.1847], ["C", "4e", 0.1545, 0.7265, 0.5324], ["C", "4e", 0.3411, 0.6058, 0.5584], ["C", "4e", 0.4626, 0.2001, 0.8641], ["O", "4e", 0.0669, 0.7411, 0.6087], ["O", "4e", 0.1082, 0.6919, 0.9367], ["O", "4e", 0.3175, 0.0487, 0.1153], ["O", "4e", 0.3421, 0.1086, 0.7848], ["O", "4e", 0.4374, 0.1447, 0.3847]], "relaxed_in": "r²SCAN+rVV10", "starting_structure": "a measured one from the Crystallography Open Database"}, "ground_state": {"method": "r²SCAN+rVV10", "program": "dft", "energy_above_hull_meV_per_atom": 117, "magnetic_order": "none"}, "notes_on_the_results": {"notes": ["Holes, whose edge lies at the zone-boundary point k = (0, 0.5, 0): 17.1 mₑ along b, 31.2 at 3° from the normal to the bc plane and 180 at 3° from c, with a harmonic mean of 31.3. Their density-of-states mass, with all bands and valleys, is 21.1 mₑ. Two bands meet at the edge, to within 5 meV."], "on_the_method": {"known_error": "We have no test on bands as narrow as its electrons' and holes', whose masses depend strongly on the functional, and whose real carriers often hop as small polarons."}}, "run_times": {"this_property": ["r²SCAN+rVV10 single point with band energies, 5 runs (48 atoms, 16 k-points): from 21 s (bands at 32 k-points) to 68 s (bands at 320 k-points) on 16 vCPUs (AMD EPYC), summing to 3.7 min.", "BoltzTraP2, band interpolation and Boltzmann transport (48 atoms, 19 bands, 250 irreducible k-points): 7 s on 4 vCPUs (AMD EPYC).", "Together these used 60 vCPU-minutes."]}}